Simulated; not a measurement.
{"formula": "CrCo3As4", "space_group": "Pm", "property": "band gap", "method": {"name": "HSE06, without phonons or spin–orbit coupling", "program": "dft", "known_error": "In our tests HSE06 closed several narrow gaps, of up to 0.3 eV, and an optical one of 0.75 eV. A zero can also be false where the real crystal has a lower symmetry."}, "notes": ["The run keeps the crystal's symmetry, so it could miss a gap that needs orbitals or charges to order.", "The remaining notes are on the crystal's structure and ground state.", "r²SCAN puts the magnetic metals Cr, Fe and Co too low in energy beside many of their compounds, so one that has been made can seem unstable, most of all where that element is among its competing phases.", "r²SCAN can give a metal moments that are too large, or that the real one lacks, and can choose the wrong order."], "caution": "Some of these results are doubtful; see the notes after them.", "structure": {"cell": {"a": 5.184, "b": 3.559, "c": 6.132, "beta": 90.39}, "sites": [["Cr", "1a", 0, 0, 0], ["Co", "1a", 0.4997, 0, 0.0488], ["Co", "1b", 0.4927, 0.5, 0.5064], ["Co", "1b", 0.9951, 0.5, 0.5642], ["As", "1a", 0.2217, 0, 0.3695], ["As", "1a", 0.7124, 0, 0.6845], ["As", "1b", 0.2974, 0.5, 0.8537], ["As", "1b", 0.7666, 0.5, 0.2041]], "relaxed_in": "r²SCAN", "starting_structure": "a calculated one, made by putting other elements into a structure from the Materials Project or the Crystallography Open Database and relaxing it with the learned potential PET-OMat"}, "values": {"band_gap_eV": 0.0}, "ground_state": {"method": "r²SCAN", "program": "dft", "energy_above_hull_meV_per_atom": 55, "band_gap_eV": 0.0, "magnetic_order": "antiferromagnetic"}, "notes_on_the_results": {"notes": ["The moments change markedly in HSE06: one on Co is 1.80 μB, against 0.86 μB in r²SCAN.", "In a metal a hybrid usually overstates the moments of d electrons, so the larger moment needn't be the right one.", "The remaining notes are on the crystal's structure and ground state.", "Against the structure on which the magnetic orders were first compared, the lowest one's relaxation strains the crystal by up to 1.9% and shifts atoms by up to 0.07 Å."]}, "run_times": {"this_property": ["HSE06 single point with band energies (16 atoms, 72 k-points, bands at 8 k-points, spin-polarised): 3.7 min on 16 vCPUs (Intel Xeon 6975P-C).", "HSE06 single point (16 atoms, 72 k-points, spin-polarised): 1.8 min on 16 vCPUs (AMD EPYC).", "Together these used 87 vCPU-minutes."]}}